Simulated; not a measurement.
{"fragment": "HCO", "formula": "CHO", "face": "IrSi(011)", "about": "Part of a network of reactions for the thermal atomic layer deposition of IrSi on itself. The slab was cut from the crystal at rev-vdW-DF2's lattice (a = 5.556, b = 3.295, c = 6.265 Å), and is 7.4 Å thick, with its lowest 50% of atoms held and Si outermost. In rev-vdW-DF2 it had the lowest surface energy, by only 1 to 3%, of 38 endings of 9 low-index faces that aren't polar, each in its smallest cell, at chemical potentials midway between those of the film's equilibria with its two neighbouring solids. In rev-vdW-DF2's tests of this slab with Cl, CO and an adatom, a finer k-mesh than the energies' moved an energy of adsorption by up to 0.03 eV (1.6%), and more held layers by 0.07 eV (4.1%), where the percentages are of those energies' mean size.", "method": "Plane-wave PAW DFT. rev-vdW-DF2 made the structures and vibrations, from starts that learned potentials proposed, and r²SCAN+rVV10, optB88-vdW and RPBE are single points on those structures. optB88-vdW is close kin to rev-vdW-DF2, so their agreement shows little, and RPBE has no dispersion, so it binds large fragments too weakly. A star marks what is adsorbed. Each fragment is alone in its cell on a clean face, where a film that grows is crowded and rough. Energies are electronic, with no zero-point energy unless they say so. The slab is Ir48Si48, with its lowest 48 atoms held, in a cell of 1.57 nm² by 22.5 Å, with a dipole correction. Its k-mesh is 2×2 shifted for structures and 2×2 shifted for energies, which are extrapolated from a Gaussian smearing of 0.2 eV. Each energy had a search for lower electronic states. rev-vdW-DF2's also tested for a magnet, and the other methods have spin only where it found one. Free molecules and solids were relaxed in rev-vdW-DF2 too, in cells and meshes of their own, and each method has one cutoff for them and the slab. Atoms count as bonded within 1.22 times the sum of their covalent radii plus 0.1 Å, and hollows of different stacking aren't told apart. Wavenumbers are with the slab held still, so by the reduced mass the stretch of a bond to one of its atoms is too low, by up to about half where that atom is much the lighter.", "search": "The learned potential PET-MAD relaxed 40 starts, which were made by docking it at random sites. It then tried 16 changes to the lowest. Another learned potential relaxed 96 more starts. DFT relaxed 2 of the proposed structures.", "known_errors": ["Against 9 binding energies of H, O and small molecules on Ru, Rh and Ir, derived from measurements, the mean absolute error was 0.33 eV (29% of the mean size) in rev-vdW-DF2, 0.49 (43%) in r²SCAN+rVV10, 0.33 (29%) in optB88-vdW and 0.29 (25%) in RPBE. In rev-vdW-DF2, all of them were too strong. RPBE's error is mostly that of NH₃ and two alkanes, which it binds too weakly or not at all. In rev-vdW-DF2, 7 differences between them of over 0.2 eV (0.61 on average) were 25% off, and 100% had the right sign. So rev-vdW-DF2 missed our pass mark (0.2 eV and 25%, with differences under 50% off and 85% right in sign). Trends between faces are barely tested. No measured case had a halogen, a precursor or a large ligand, or was on Mo or a compound.", "A random 75 early fragments were searched again, about three times as hard and from another seed. In rev-vdW-DF2 that found a state over 0.1 eV lower (3% of a mean formation energy) in 6 of them, by at most 0.8 eV. The larger ones among them had had about 50 to 65 starts on PET-MAD, where later ones have 112."], "first_starts_that_became_something_else_on_PET-MAD": {"CO* + H*": 3}, "formation_energy_eV": {"reaction": "CH4(g) + H2O(g) → HCO* + 2.5 H2(g)", "rev-vdW-DF2": 0.98, "r²SCAN+rVV10": 1.01, "optB88-vdW": 0.97, "RPBE": 1.57, "range": "0.60 eV, 53% of their mean size (0.04 eV without RPBE)", "signs": "agree"}, "in_rev-vdW-DF2": {"bonded": "C to 1 Ir and 1 Si; O to 1 Si", "bonds_to_the_slab_Å": {"C1–Ir(s)": [1.95], "C1–Si(s)": [2.37], "O3–Si(s)": [1.81]}, "own_bonds_Å": {"C1–H2": 1.1, "C1–O3": 1.3}, "bader_charge_e": -0.62, "bader_charges_e": {"C1": 0.56, "H2": 0.09, "O3": -1.26}, "work_function_eV": {"clean": 4.95, "with_it": 4.86}, "d_band_centre_of_the_bonded_atoms_when_clean_eV": -2.08, "largest_move_of_a_slab_atom_Å": 0.21, "poses_and_their_eV_above_it_on_the_structures_mesh": [["C to 1 Ir and 1 Si; O to 1 Si", 0.0], ["C to 1 Ir and 1 Si; O to 1 Si", 0.14]], "structure_Å": "C1 0.00 0.00 1.24; H2 -0.24 0.78 1.99; O3 -0.05 -1.22 1.70; Ir(s) 0.50 0.28 -0.62; Si(s) 0.28 -2.07 0.13"}, "run_times": ["a search for a fragment's poses with the learned potential PET-MAD (99 atoms): 184 s on 16 vCPUs (Intel Xeon).", "relaxations with a learned potential, and not DFT (99 atoms): 15 s on one shared H100.", "rev-vdW-DF2 relaxation of a slab, 3 runs (96 to 99 atoms): 55 to 109 s each on 16 vCPUs (AMD EPYC, Intel Xeon).", "rev-vdW-DF2 single point on a slab, with a search for lower electronic states, 3 runs (96 to 99 atoms): 24 to 335 s each on 16 vCPUs (AMD EPYC, Intel Xeon).", "r²SCAN+rVV10 single point on a slab, with a search for lower electronic states, 2 runs (96 to 99 atoms): 126 to 136 s each on 16 vCPUs (AMD EPYC).", "optB88-vdW single point on a slab, with a search for lower electronic states, 2 runs (96 to 99 atoms): 24 to 72 s each on 16 vCPUs (AMD EPYC, Intel Xeon).", "RPBE single point on a slab, with a search for lower electronic states, 2 runs (96 to 99 atoms): 22 to 51 s each on 16 vCPUs (AMD EPYC).", "rev-vdW-DF2 force constants of an adsorbate by finite differences in the DFT code (99 atoms): 1,329 s on 16 vCPUs (Intel Xeon)."]}